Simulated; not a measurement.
{"reaction": "Se(OtBu)2 → Se(OH)(OtBu) + Me2C=CH2", "what": "Loss of an alkene from OtBu in bis(tert-butoxo)selenium, in the gas", "ligands": {"OtBu": "tert-butoxo", "OH": "hydroxo"}, "about": "Each species is calculated as one uncharged molecule in vacuum, in its lowest form found, whatever its form in a real solid, liquid or vapour. Molecules are chosen to fill series, and some have never been made.", "series": ["Loss of an alkene from OtBu in M(OtBu)2, in the gas", "Loss of an alkene from X in SeX2, in the gas"], "method": {"program": "The DFT code, in Gaussian basis sets, with all electrons and scalar relativity (X2C).", "structures": "Shapes, conformers and spins were searched with the learned potential OrbMol-v2. The lowest few of each spin were then relaxed in PBE0-D3(BJ), which also gave the harmonic vibrations. That used x2c-TZVPPall on C and H, and the energies' basis on other atoms.", "energies": "Single points on those structures, each with a search for lower electronic states, in x2c-TZVPPall (quadruple zeta from K on) with added diffuse functions, and with no counterpoise correction. Open shells are unrestricted, and so is a singlet where that lowers it. Each species has the spin that is lowest in ωB97M-V, which is the main method. ωB97M(2) is a double hybrid.", "CCSD(T)": "On restricted Hartree–Fock orbitals, in x2c-TZVPPall, plus MP2's change on going to x2c-QZVPPall with added diffuse functions. Hf to Hg instead have cc-pwCVTZ-PP and cc-pwCVQZ-PP, with core potentials. The valence is correlated, with any shells just under it, and the rest is frozen. It isn't extrapolated to a complete basis.", "thermal_terms": "An ideal gas at 1 bar, of rigid rotors with PBE0-D3(BJ)'s unscaled harmonic vibrations. The entropy of modes under about 100 cm⁻¹ is damped by Grimme's formula. Only one conformer counts, so entropies and free energies of floppy molecules are rough. All the methods share these terms, and the spin–orbit shift.", "charges_and_bond_orders": "Intrinsic charges and spin populations come from the DFT code's own form of intrinsic atomic orbitals, and bond orders are Wiberg–Mayer indices in similar orbitals.", "spin_orbit_coupling": "Only degenerate radicals' first-order lowering is counted, from their PBE0 orbitals, or for a free atom from the DFT code's built-in PBE atom."}, "check_against_measurements": "This kind of step is unchecked, as the check had no such case. On 16 measured enthalpies of reductive elimination (of H2, CH4, SiH4 or a halogen, mostly from groups 13 and 14), ωB97M-V is off by a mean of 11 kJ/mol (3.7%), and passes the marks that were set beforehand.", "check_of_the_search": "Of 139 random reactions that were searched again, with 2.5 times the effort and other random starts, 0 of 263 species and 2 of 32 saddles came out over 4 kJ/mol lower. The largest fall in a barrier was 41 kJ/mol (13%). The reaction enthalpies moved by a mean of 0.1 kJ/mol (0.04%). That leaves out 1 whose repeat hadn't ended.", "products_less_reactants": {"enthalpy_at_298_K_kJ_per_mol": {"ωB97M-V": 72.9, "PBE0-D3(BJ)": 76.2, "r²SCAN-D4": 75.7, "ωB97M(2)": 77.4, "CCSD(T)": 74.3}, "agreement": "The 5 values agree on its sign. They span 5 kJ/mol, or 6% of ωB97M-V's.", "its_parts_kJ_per_mol": {"ωB97M-V electronic energy": 80.6, "spin–orbit shift": 0.0, "PBE0-D3(BJ) zero-point energy": -9.6, "heating to 298 K": 1.9}, "PBE0-D3(BJ)_entropy_at_298_K_J_per_mol_K": 196, "ωB97M-V_Gibbs_energy_at_1_bar_kJ_per_mol": {"298 K": 15, "500 K": -27, "700 K": -68}, "D3(BJ)_dispersion's_part_of_PBE0's_value_kJ_per_mol": 17.0}, "barrier": {"path": "One step, in the reactant's spin, in which a hydrogen moves from the alkyl group's second carbon to the ligand's donor atom, whose bond to that group breaks. No other mechanism was searched, and one may be faster.", "search": "It's the lowest found in 40 tries with the learned potential OrbMol-v2, refined in PBE0-D3(BJ). It was followed downhill to both sides in PBE0-D3(BJ) too.", "check_against_measurements": "This kind of step is unchecked, as the check had no such case. A check on 9 measured activation energies (of β-hydride elimination from alkyls of B, Al and Ga, and of the decay of SiH4, Si2H6 and GeH4) missed its marks, as only 5 gave a saddle in PBE0. With ωB97M-V added for such saddles, 9 of the same cases give one, and ωB97M-V is off by a mean of 10 kJ/mol (6.3%), and most on Si2H6, whose saddle lies under its products. Its changes between like molecules are 83% off, and too few are clear for a verdict.", "from_the_separate_reactants_to_the_saddle_without_tunnelling": {"enthalpy_at_298_K_kJ_per_mol": {"ωB97M-V": 224.0, "PBE0-D3(BJ)": 204.3, "r²SCAN-D4": 182.1, "ωB97M(2)": 224.2, "CCSD(T)": 225.1}, "agreement": "The 5 values agree on its sign. They span 43 kJ/mol, or 19% of ωB97M-V's.", "its_parts_kJ_per_mol": {"ωB97M-V electronic energy": 243.5, "spin–orbit shift": 0.0, "PBE0-D3(BJ) zero-point energy": -21.3, "heating to 298 K": 1.8}, "PBE0-D3(BJ)_entropy_at_298_K_J_per_mol_K": 23, "ωB97M-V_Gibbs_energy_at_1_bar_kJ_per_mol": {"298 K": 217, "500 K": 214, "700 K": 210}, "D3(BJ)_dispersion's_part_of_PBE0's_value_kJ_per_mol": 0.4}, "saddle_in_PBE0-D3(BJ)": {"imaginary_wavenumber_cm⁻¹": 1168, "breaking": [{"bond": "C–H", "length_Å": 1.27, "order": 0.5}, {"bond": "O–C", "length_Å": 2.239, "order": 0.27}], "forming": [{"bond": "O–H", "length_Å": 1.368, "order": 0.31}], "moving_hydrogen's_intrinsic_charge_e": 0.3, "centre's_intrinsic_charge_e": 0.67, "atoms_Å": "Se 0.000 0.000 0.000; C -0.096 2.533 2.068; C 0.216 2.732 0.594; C -0.376 4.039 0.095; C 1.716 2.697 0.349; O -0.457 1.731 -0.195; H 0.296 1.574 2.415; H -1.175 2.548 2.231; H 0.357 3.323 2.669; H -0.172 4.166 -0.969; H 0.053 4.885 0.635; H -1.457 4.044 0.240; H 2.211 3.485 0.919; H 2.135 1.737 0.657; H 1.933 2.845 -0.709; C 1.388 -1.211 -3.877; C 1.615 0.168 -3.387; C 0.548 1.167 -3.621; C 2.860 0.550 -2.856; O 1.199 -0.197 -1.218; H 1.534 -1.221 -4.965; H 0.369 -1.542 -3.678; H 2.092 -1.914 -3.436; H -0.429 0.773 -3.337; H 0.514 1.399 -4.693; H 0.729 2.089 -3.073; H 3.101 1.609 -2.856; H 3.699 -0.123 -3.002; H 2.371 0.308 -1.709"}}, "rates": {"method": "Transition-state theory for this one path, with no tunnelling or recrossing. It's capped where the step or its reverse would outrun the collisions of hard spheres 5 Å across. It's the forward rate alone, in the high-pressure limit, so a small molecule at a reactor's pressure can be far slower, and a surface far faster. The rates aren't checked against measurements, and an error of 10 kJ/mol changes one 8-fold at 300 °C. The methods share their entropies, whose error can be tenfold too, and isn't in the spread.", "200 °C": {"log10_of_the_rate_per_s": {"ωB97M-V": -10.6, "PBE0-D3(BJ)": -8.5, "r²SCAN-D4": -6.0, "ωB97M(2)": -10.7, "CCSD(T)": -10.8}, "spread_across_methods_in_powers_of_ten": 4.7, "in_ωB97M-V": {"set_by": "the saddle", "ΔH_kJ_per_mol": 224, "log10_of_the_prefactor_of_exp(−ΔH/RT)_per_s": 14.1}}, "300 °C": {"log10_of_the_rate_per_s": {"ωB97M-V": -6.3, "PBE0-D3(BJ)": -4.5, "r²SCAN-D4": -2.5, "ωB97M(2)": -6.3, "CCSD(T)": -6.4}, "spread_across_methods_in_powers_of_ten": 3.9, "in_ωB97M-V": {"set_by": "the saddle", "ΔH_kJ_per_mol": 225, "log10_of_the_prefactor_of_exp(−ΔH/RT)_per_s": 14.2}}, "400 °C": {"log10_of_the_rate_per_s": {"ωB97M-V": -3.2, "PBE0-D3(BJ)": -1.7, "r²SCAN-D4": 0.1, "ωB97M(2)": -3.2, "CCSD(T)": -3.3}, "spread_across_methods_in_powers_of_ten": 3.3, "in_ωB97M-V": {"set_by": "the saddle", "ΔH_kJ_per_mol": 225, "log10_of_the_prefactor_of_exp(−ΔH/RT)_per_s": 14.2}}}, "species": [{"species": "Se(OtBu)2", "name": "bis(tert-butoxo)selenium", "formula": "C8H18O2Se", "spin": "singlet", "starts_relaxed": {"by the learned potential": 32, "by DFT, until clearly higher": 1}, "in_PBE0-D3(BJ)": {"bonds_to_the_centre": [{"ligand": "OtBu", "count": 2, "distances_Å": {"Se–O": 1.778}, "bond_order": 0.88, "relaxed_force_constant_N_per_m": 344, "ligand's_intrinsic_charge_e": -0.33}], "angles_degrees": {"O–Se–O": [102]}, "centre's_charge_e": {"intrinsic": 0.65, "Bader": 0.96}, "dipole_moment_D": 0.58, "highest_filled_level_eV": -6.1, "orbital_gap_eV": 5.7, "zero_point_energy_kJ_per_mol": 661.0, "entropy_at_298_K_J_per_mol_K": 491, "strongest_harmonic_infrared_bands_[cm⁻¹,km/mol]": [[786, 71], [892, 161], [1201, 174], [1390, 104], [3140, 175]], "atoms_Å": "Se 0.000 0.000 0.000; C -0.507 2.085 2.448; C -0.032 2.573 1.091; C -0.663 3.910 0.746; C 1.482 2.660 1.038; O -0.532 1.696 0.049; H -0.086 1.103 2.672; H -1.596 2.015 2.468; H -0.189 2.774 3.233; H -0.342 4.236 -0.244; H -0.368 4.667 1.475; H -1.751 3.829 0.748; H 1.841 3.370 1.786; H 1.936 1.689 1.242; H 1.814 2.992 0.054; C 0.940 -1.289 -2.837; C 1.464 0.061 -2.381; C 0.612 1.192 -2.927; C 2.919 0.238 -2.777; O 1.511 0.107 -0.931; H 0.961 -1.358 -3.925; H -0.092 -1.431 -2.510; H 1.553 -2.094 -2.427; H -0.425 1.091 -2.605; H 0.636 1.183 -4.018; H 0.985 2.156 -2.577; H 3.021 0.209 -3.863; H 3.529 -0.557 -2.348; H 3.295 1.196 -2.416"}}, {"species": "Se(OH)(OtBu)", "name": "(tert-butoxo)(hydroxo)selenium", "formula": "C4H10O2Se", "spin": "singlet", "starts_relaxed": {"by the learned potential": 32, "by DFT, until clearly higher": 2}, "in_PBE0-D3(BJ)": {"bonds_to_the_centre": [{"ligand": "OH", "count": 1, "distances_Å": {"Se–O": 1.79}, "bond_order": 0.88, "relaxed_force_constant_N_per_m": 351, "ligand's_intrinsic_charge_e": -0.34}, {"ligand": "OtBu", "count": 1, "distances_Å": {"Se–O": 1.771}, "bond_order": 0.9, "relaxed_force_constant_N_per_m": 361, "ligand's_intrinsic_charge_e": -0.32}], "angles_degrees": {"O–Se–O": [101]}, "centre's_charge_e": {"intrinsic": 0.66, "Bader": 0.97}, "dipole_moment_D": 0.74, "highest_filled_level_eV": -6.31, "orbital_gap_eV": 5.55, "zero_point_energy_kJ_per_mol": 368.1, "entropy_at_298_K_J_per_mol_K": 397, "strongest_harmonic_infrared_bands_[cm⁻¹,km/mol]": [[660, 92], [898, 83], [1206, 83], [3142, 72], [3854, 91]], "atoms_Å": "Se 0.000 0.000 0.000; O -0.430 -1.645 -0.560; H -1.215 -1.915 -0.075; C -0.310 0.258 -3.173; C -0.664 1.444 -2.295; C -1.891 2.164 -2.824; C 0.508 2.398 -2.158; O -1.088 0.999 -0.977; H 0.557 -0.274 -2.778; H -1.145 -0.441 -3.230; H -0.069 0.601 -4.181; H -2.736 1.478 -2.887; H -1.692 2.564 -3.820; H -2.163 2.989 -2.165; H 0.246 3.233 -1.506; H 0.789 2.797 -3.135; H 1.377 1.884 -1.742"}}, {"species": "Me2C=CH2", "name": "isobutene", "formula": "C4H8", "smiles": "C=C(C)C", "spin": "singlet"}], "run_times": ["search over shapes, conformers and spins, with the learned potential OrbMol-v2, 3 runs (12 to 29 atoms): 18 to 216 s each on 4 vCPUs (AMD EPYC, Intel Xeon).", "PBE0-D3(BJ) relaxations and vibrations, in the DFT code (29 atoms): 208 s on 16 vCPUs (AMD EPYC).", "single points in four functionals, with PBE0's charges and bond orders, in the DFT code, 2 runs (29 atoms): 150 to 198 s each on 16 vCPUs (AMD EPYC).", "PBE0-D3(BJ) relaxations and vibrations, in the DFT code (17 atoms): 206 s on 8 vCPUs (AMD EPYC).", "single points in four functionals, with PBE0's charges and bond orders, in the DFT code (17 atoms): 107 s on 8 vCPUs (AMD EPYC).", "PBE0-D3(BJ) relaxations and vibrations, in the DFT code (12 atoms): 16 s on 4 vCPUs (AMD EPYC).", "single points in four functionals, with PBE0's charges and bond orders, in the DFT code (12 atoms): 53 s on 4 vCPUs (AMD EPYC).", "CCSD(T) in a triple-zeta basis, and MP2 in a quadruple-zeta one, in the DFT code, 2 runs (29 atoms): 45 to 50 s each on one H200.", "CCSD(T) in a triple-zeta basis, and MP2 in a quadruple-zeta one, in the DFT code (17 atoms): 311 s on 16 vCPUs (AMD EPYC).", "CCSD(T) in a triple-zeta basis, and MP2 in a quadruple-zeta one, in the DFT code (12 atoms): 16 s on 8 vCPUs (AMD EPYC).", "search for the saddle point, with the learned potential OrbMol-v2 (29 atoms): 868 s on 4 vCPUs (AMD EPYC).", "PBE0-D3(BJ) saddle search and vibrations, in the DFT code (29 atoms): 463 s on 16 vCPUs (AMD EPYC)."]}